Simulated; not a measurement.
{"material": "ZrO2 with La on 3.12% of the cation sites and Nb on 3.12% of the cation sites, stress-free", "series": ["Fluorite oxides with 1 La on cation sites and 1 Nb on cation sites, in a cell of 32 formula units, stress-free: the host changes", "ZrO2 with 1 X on cation sites and 1 Nb on cation sites, in a cell of 32 formula units, stress-free: the element X changes", "ZrO2 with 1 La on cation sites and 1 X on cation sites, in a cell of 32 formula units, stress-free: the element X changes", "ZrO2 with n La on cation sites and n Nb on cation sites, in a cell of 32 formula units, stress-free: the number n changes"], "method": "Plane-wave PAW DFT in our DFT code, with static nuclei, in a neutral periodic cell of 32 formula units, Zr30LaNbO64. Structures were searched with the learned potential PET-MAD, which also proposed the steps, and relaxed on r²SCAN+rVV10's forces at the k-point (¼, ¼, ¼). Values in r²SCAN, PBEsol and LDA are each relaxed again in that functional, on its own lattice, and HSE06's are single points on the r²SCAN+rVV10 structures. Energies, gaps and charges are taken on four k-points that include Γ, after a search for lower electronic states, which also tries spin in the main method, and in the others if the gap is narrow. A gap is between the last filled and the first empty level there, a defect's included. The smooth cutoff is centred at 570 eV, or 510 eV in HSE06. The cell's edges are free and its angles held. The polar phase's long axis is a, its polar and spacer layers alternate along b, and its polar axis is c. Space groups are those of the pure oxides. The starting state was tested for a plateau by relaxing its atoms further, towards 0.001 eV/Å, and then its cell if they moved, and any fall of over 0.5 meV per formula unit was kept. The reversed states and any minimum on a route weren't tested so. The cations are in one fixed quasi-random arrangement. Coordinations are Hoppe's effective ones, with their weighted bond lengths. The dopants' and vacancies' sites aren't searched again in the reversed state, so it can differ in energy. Uniform reversal is a climbing elastic band on which the rows of anions along c are held in step, as is the ions' net shift along a and b. The atoms are otherwise free. A barrier is its top over the starting state. That top wasn't tested for a second unstable direction, so a lower way may lie beside it. The polarisation is half the charge that a reversal moves along c, by Berry phases. Those phases, and the images' and the reversed state's energies, are at (¼, ¼, ¼). The steepest slope is the field along c at which the band's own path would run downhill throughout. Nothing is relaxed in a field, so it only estimates the intrinsic coercive field. Real films switch by nuclei and moving walls, at lower fields. The free path holds no atoms, and its barrier depends on the cell's size. It was searched with PET-MAD, on which its way between the saddles rests. The other methods have only the saddle that is highest in the main one.", "known_errors": ["The checks against measurements give mean differences, for r²SCAN+rVV10 unless another method is named. Our marks were set beforehand. A value's is in brackets, and changes between compositions or stresses have to be within 50% of their size, with 80% going the right way.", "The polarisation by the tetragonal route, against spontaneous ones inferred from Y-doped HfO2 films: 12% off on 3 values (mark 20%). This met our marks.", "That polarisation, against √3 times the remanent one of (111) HfO2 films with Ce, Y or Zr: 2.1 times as large on 5 values (mark 20%); the changes are 46% off; 2 of 2 go the right way. This missed our marks. A remanent value counts only the part of a film that is polar and switches.", "The steepest slope of a uniform reversal's energy against its polarisation, on the route where it's least, against the coercive fields along c of (111) HfO2 films with Ce, Y or Zr: 7.7 times as large on 5 values (mark 50%). This missed our marks. Films switch by nuclei and moving walls.", "Barriers have no measured values. Other dopants weren't checked, nor the effects of vacancies or strain.", "VASP's r²SCAN+rVV10 differs by 4% on 22 barriers (of 74 meV per formula unit on average).", "In undoped crystals, on 24 barriers (of 106 meV per formula unit on average), the differences from the RPA are 5% for r²SCAN+rVV10, 7% for r²SCAN, 5% for PBEsol, 9% for LDA and 12% for HSE06.", "The free path is searched twice, the second time harder, and the lower sound one is kept. ", "Our DFT code warns that the Berry phases' mesh is coarse, but 2×2×4 k-points changed 15 polarisations by 0.3% at most.", "Another quasi-random arrangement of the dopants changed 48 uniform barriers by 11% on average, and 37 meV per formula unit at most."], "doubts": ["Some of these results are doubtful; see the notes after them."], "starting_state": {"r²SCAN+rVV10": {"a_b_c_A": [5.284, 5.078, 5.099], "volume_per_cation_site_A3": 34.21, "by_element": {"La": {"coordination": 6.8, "bond_A": 2.369, "bader_charge_e": 2.15}, "Zr": {"coordination": 6.7, "bond_A": 2.147, "bader_charge_e": 2.69}, "Nb": {"coordination": 6.3, "bond_A": 2.044, "bader_charge_e": 2.87}, "O": {"coordination": 3.3, "bond_A": 2.144, "bader_charge_e": -1.34}}, "mean_anion_shifts_from_fluorite_A": {"tetragonal_along_a": 0.359, "polar_along_c": 0.284, "antipolar_along_c": 0.277}}, "gap_eV": {"r²SCAN+rVV10": 3.55, "HSE06": 4.64}}, "uniform_reversal": {"by the tetragonal structure": {"motion": "The threefold oxygens go back through their fluorite sites, and the same layers end polar.", "barrier_meV_per_formula_unit": {"r²SCAN+rVV10": 35.2, "r²SCAN": 33.5, "PBEsol": 34.8, "LDA": 33.2, "HSE06": 33.7}, "polarisation_uC_per_cm2": {"r²SCAN+rVV10": 52.6, "r²SCAN": 50.3, "PBEsol": 53.3, "LDA": 55.5}, "steepest_slope_as_a_field_there_and_back_MV_per_cm": {"r²SCAN+rVV10": [9.4, 9.5], "r²SCAN": [8.9, 8.8], "PBEsol": [9.8, 9.5], "LDA": [9.7, 9.9]}, "reversed_state's_energy_meV_per_formula_unit": {"r²SCAN+rVV10": -4.3, "r²SCAN": -4.1, "PBEsol": -3.8, "LDA": -4.0}, "r²SCAN+rVV10": {"tetragonal_minimum": "yes", "anions'_mean_travel_against_the_cations_A": 0.569, "effective_charge_of_an_anion_over_that_travel_e": -1.97, "images": {"charge_switched_uC_per_cm2": [0.0, 7.5, 14.5, 21.7, 28.3, 39.6, 52.9, 65.6, 76.3, 83.6, 90.7, 97.7, 105.1], "energy_meV_per_formula_unit": [0.0, 6.2, 19.6, 31.7, 35.2, 26.9, 18.9, 25.7, 32.0, 27.7, 15.3, 2.0, -4.3], "largest_force_left_eV_per_A": 0.04}}, "top": {"r²SCAN+rVV10": {"a_b_c_A": [5.265, 5.103, 5.108], "volume_per_cation_site_A3": 34.32, "by_element": {"La": {"coordination": 7.6, "bond_A": 2.393, "bader_charge_e": 2.15}, "Zr": {"coordination": 6.3, "bond_A": 2.137, "bader_charge_e": 2.69}, "Nb": {"coordination": 4.8, "bond_A": 1.96, "bader_charge_e": 2.86}, "O": {"coordination": 3.1, "bond_A": 2.134, "bader_charge_e": -1.34}}, "mean_anion_shifts_from_fluorite_A": {"tetragonal_along_a": 0.309, "polar_along_c": 0.122, "antipolar_along_c": 0.092}}, "gap_eV": {"r²SCAN+rVV10": 3.75, "HSE06": 4.85}}}, "with the layers changing roles": {"motion": "The spacer layers turn polar as the polar ones turn into spacers. Halfway is the Pbcn structure, or the tetragonal one where the antipolar shift vanishes.", "barrier_meV_per_formula_unit": {"r²SCAN+rVV10": 94.6, "r²SCAN": 65.7, "HSE06": 48.7}, "HSE06_along_the_band": {"about": "The r²SCAN+rVV10 top is image 7, where the start is 0. HSE06 was run on each inner image whose r²SCAN+rVV10 energy over the start is positive and exceeds 80% of HSE06's at that top, and its highest counts as its top. Its own path wasn't relaxed.", "energy_by_image_meV_per_formula_unit": {"2": 22.7, "3": 37.5, "4": 43.8, "5": 44.8, "6": 43.2, "7": 39.1, "8": 48.7, "9": 47.3, "10": 27.4}}, "another_way": "In r²SCAN+rVV10 this band keeps an antipolar shift halfway, as the Pbcn structure does. A second band to the same state, begun by the tetragonal structure, has a barrier of 35.6 meV per formula unit. So this route's other values aren't for the lowest way to that state.", "polarisation_uC_per_cm2": {"r²SCAN+rVV10": 52.6, "r²SCAN": 50.3, "PBEsol": 53.3, "LDA": 55.5}, "steepest_slope_as_a_field_there_and_back_MV_per_cm": {"r²SCAN+rVV10": [13.5, 12.0], "r²SCAN": [10.5, 9.4]}, "reversed_state's_energy_meV_per_formula_unit": {"r²SCAN+rVV10": 0.4, "r²SCAN": 0.6, "PBEsol": 0.3, "LDA": 0.0}, "no_field": "In PBEsol and LDA the band takes another way, or is too irregular for one.", "antipolar_shift_near_halfway_A": {"r²SCAN+rVV10": 0.28, "r²SCAN": 0.29, "PBEsol": 0.0, "LDA": 0.02}, "r²SCAN+rVV10": {"anions'_mean_travel_against_the_cations_A": 0.57, "effective_charge_of_an_anion_over_that_travel_e": -1.97, "images": {"charge_switched_uC_per_cm2": [0.0, 10.5, 21.9, 30.7, 37.5, 42.0, 45.6, 47.7, 56.3, 67.2, 80.9, 94.6, 105.2], "energy_meV_per_formula_unit": [0.0, 10.8, 37.5, 62.9, 79.8, 87.1, 91.8, 94.7, 90.5, 73.3, 40.8, 11.2, 0.4], "largest_force_left_eV_per_A": 0.06}}, "top": {"r²SCAN+rVV10": {"a_b_c_A": [5.618, 5.041, 5.186], "volume_per_cation_site_A3": 36.72, "by_element": {"La": {"coordination": 6.2, "bond_A": 2.367, "bader_charge_e": 2.17}, "Zr": {"coordination": 5.7, "bond_A": 2.096, "bader_charge_e": 2.7}, "Nb": {"coordination": 5.4, "bond_A": 1.981, "bader_charge_e": 2.89}, "O": {"coordination": 2.8, "bond_A": 2.094, "bader_charge_e": -1.34}}, "mean_anion_shifts_from_fluorite_A": {"tetragonal_along_a": 0.512, "polar_along_c": 0.029, "antipolar_along_c": 0.323}}, "gap_eV": {"r²SCAN+rVV10": 4.08, "HSE06": 5.18}}}, "across the cation planes": {"motion": "The threefold oxygens go on through a plane of cations, by the Pbcm structure. That moves charge the opposite way to the other two routes.", "barrier_meV_per_formula_unit": {"r²SCAN+rVV10": 124.8, "r²SCAN": 137.3, "PBEsol": 128.9, "LDA": 126.1, "HSE06": 157.4}, "polarisation_uC_per_cm2": {"r²SCAN+rVV10": 66.8, "r²SCAN": 68.5, "PBEsol": 66.7, "LDA": 66.4}, "steepest_slope_as_a_field_there_and_back_MV_per_cm": {"r²SCAN+rVV10": [13.5, 13.8], "r²SCAN": [14.6, 14.6], "PBEsol": [14.5, 14.7], "LDA": [14.4, 14.9]}, "reversed_state's_energy_meV_per_formula_unit": {"r²SCAN+rVV10": 0.4, "r²SCAN": 0.7, "PBEsol": 0.4, "LDA": 0.1}, "r²SCAN+rVV10": {"anions'_mean_travel_against_the_cations_A": 0.705, "effective_charge_of_an_anion_over_that_travel_e": -2.02, "images": {"charge_switched_uC_per_cm2": [0.0, 8.8, 19.1, 32.7, 49.2, 67.7, 85.3, 100.9, 114.2, 124.8, 133.7], "energy_meV_per_formula_unit": [0.0, 7.8, 31.5, 70.2, 108.7, 124.6, 109.0, 71.7, 32.9, 8.4, 0.4], "largest_force_left_eV_per_A": 0.05}}, "top": {"r²SCAN+rVV10": {"a_b_c_A": [5.304, 5.016, 5.019], "volume_per_cation_site_A3": 33.38, "by_element": {"La": {"coordination": 6.9, "bond_A": 2.391, "bader_charge_e": 2.14}, "Zr": {"coordination": 6.2, "bond_A": 2.131, "bader_charge_e": 2.67}, "Nb": {"coordination": 5.7, "bond_A": 2.0, "bader_charge_e": 2.86}, "O": {"coordination": 3.0, "bond_A": 2.115, "bader_charge_e": -1.33}}, "mean_anion_shifts_from_fluorite_A": {"tetragonal_along_a": 0.373, "polar_along_c": 0.631, "antipolar_along_c": 0.63}}, "gap_eV": {"r²SCAN+rVV10": 3.69, "HSE06": 4.76}}}}, "easiest_uniform_route": {"r²SCAN+rVV10": "by the tetragonal structure or with the layers changing roles (within 2 meV)", "note": "r²SCAN+rVV10 counts the second band with the layers changing roles. The other methods have only the first bands."}, "lowest_free_path_found": {"search": "PET-MAD relaxed 14 paths, towards 3 reversed states. The one that was kept, by its r²SCAN+rVV10 top, began as the route by the tetragonal structure, taken as a moving front. It has 2 high summits in PET-MAD, of which r²SCAN+rVV10 refined 1. No path began from the second, lower band with the layers changing roles, which might have led to a lower one.", "barrier_meV_per_formula_unit": {"r²SCAN+rVV10": 30.2, "r²SCAN": 29.2, "PBEsol": 29.5, "LDA": 25.4, "HSE06": 29.3}, "r²SCAN+rVV10": {"barrier_eV_per_cell": 0.97, "barrier_over_the_lowest_uniform_one": 0.86, "rows_of_oxygen_at_the_top": {"under a fifth of the way": 2, "on their way": 6, "over four fifths of the way": 0}}, "top": {"r²SCAN+rVV10": {"a_b_c_A": [5.26, 5.102, 5.107], "volume_per_cation_site_A3": 34.26, "by_element": {"La": {"coordination": 7.7, "bond_A": 2.4, "bader_charge_e": 2.15}, "Zr": {"coordination": 6.4, "bond_A": 2.14, "bader_charge_e": 2.69}, "Nb": {"coordination": 5.1, "bond_A": 1.972, "bader_charge_e": 2.86}, "O": {"coordination": 3.2, "bond_A": 2.138, "bader_charge_e": -1.34}}, "mean_anion_shifts_from_fluorite_A": {"tetragonal_along_a": 0.305, "polar_along_c": 0.116, "antipolar_along_c": 0.088}}, "gap_eV": {"r²SCAN+rVV10": 3.85, "HSE06": 4.95}}}, "changes": {"from": "ZrO2, stress-free", "the barrier to uniform reversal by the tetragonal structure, in meV per formula unit": {"r²SCAN+rVV10": -7.0, "r²SCAN": -7.3, "PBEsol": -6.7, "LDA": -5.8, "HSE06": -7.4, "methods_agree_on_the_sign": "yes"}, "the barrier to uniform reversal with the layers changing roles, in meV per formula unit": {"r²SCAN+rVV10": -14.5, "r²SCAN": -13.5, "HSE06": -10.8, "methods_agree_on_the_sign": "yes among these, but there is no value in PBEsol and LDA", "note": "The other case's record lists a doubt on this."}, "the barrier to uniform reversal across the cation planes, in meV per formula unit": {"r²SCAN+rVV10": -4.3, "r²SCAN": -5.1, "PBEsol": -5.9, "LDA": -4.6, "HSE06": -6.4, "methods_agree_on_the_sign": "yes"}, "the barrier on the lowest free path found, in meV per formula unit": {"r²SCAN+rVV10": -12.0, "r²SCAN": -11.6, "PBEsol": -12.1, "LDA": -12.9, "HSE06": -11.6, "methods_agree_on_the_sign": "yes", "note": "The two paths differ in kind, as only one has its rows in step at its top."}, "the polarisation that reverses by the tetragonal structure, in μC/cm²": {"r²SCAN+rVV10": -1.1, "r²SCAN": -1.4, "PBEsol": -1.2, "LDA": -0.9, "methods_agree_on_the_sign": "yes"}, "the polarisation that reverses across the cation planes, in μC/cm²": {"r²SCAN+rVV10": 0.3, "r²SCAN": 0.7, "PBEsol": 0.5, "LDA": 0.3, "methods_agree_on_the_sign": "too close to tell"}}, "r²SCAN+rVV10_structure_at_the_top_by_the_tetragonal_structure": {"cell_A": [[10.531, 0.0, 0.0], [0.0, 10.206, 0.0], [0.0, 0.0, 10.217]], "fractional_positions": {"La": "0.0030 0.9996 0.0155", "Zr": "0.0067 0.0051 0.5126; 0.9941 0.2510 0.2636; 0.9961 0.2488 0.7595; 0.0025 0.5013 0.0115; 0.0044 0.5065 0.5128; 0.9923 0.7475 0.2650; 0.9965 0.7471 0.7617; 0.2458 0.0030 0.2620; 0.2442 0.0030 0.7570; 0.2571 0.2434 0.0046; 0.2578 0.2468 0.5106; 0.2428 0.5024 0.7608; 0.2615 0.7491 0.0119; 0.2571 0.7451 0.5088; 0.5055 0.0027 0.0116; 0.5079 0.0012 0.5094; 0.4959 0.2465 0.2621; 0.4942 0.2446 0.7609; 0.5086 0.5056 0.0075; 0.5099 0.4995 0.5102; 0.4979 0.7491 0.2569; 0.4912 0.7455 0.7571; 0.7429 0.0089 0.2596; 0.7439 0.0003 0.7629; 0.7549 0.2498 0.0104; 0.7588 0.2464 0.5144; 0.7425 0.5052 0.2608; 0.7437 0.5046 0.7604; 0.7570 0.7483 0.0089; 0.7560 0.7506 0.5111", "Nb": "0.2424 0.5015 0.2569", "O": "0.1507 0.1382 0.1464; 0.1028 0.1390 0.3914; 0.1489 0.1290 0.6338; 0.1185 0.1455 0.8804; 0.0858 0.3914 0.1596; 0.1692 0.3945 0.3966; 0.0918 0.3837 0.6461; 0.1630 0.3938 0.9077; 0.1563 0.6210 0.1431; 0.1022 0.6364 0.3926; 0.1472 0.6318 0.6404; 0.1006 0.6347 0.8946; 0.1098 0.8685 0.1677; 0.1681 0.8970 0.4175; 0.0855 0.8899 0.6599; 0.1678 0.8789 0.8973; 0.3958 0.1276 0.1359; 0.3555 0.1138 0.3895; 0.3976 0.1163 0.6371; 0.3571 0.1105 0.8884; 0.3308 0.3724 0.1629; 0.4161 0.3545 0.4132; 0.3372 0.3589 0.6611; 0.4132 0.3563 0.9128; 0.3997 0.6223 0.1342; 0.3452 0.6080 0.3784; 0.3966 0.6162 0.6309; 0.3541 0.6144 0.8850; 0.3500 0.8716 0.1525; 0.4143 0.8532 0.4091; 0.3377 0.8583 0.6572; 0.4155 0.8548 0.9094; 0.6419 0.1344 0.1370; 0.6041 0.1311 0.3866; 0.6472 0.1304 0.6374; 0.6017 0.1346 0.8891; 0.5832 0.3909 0.1583; 0.6648 0.3866 0.4063; 0.5889 0.3867 0.6574; 0.6614 0.3920 0.9072; 0.6477 0.6332 0.1374; 0.5993 0.6308 0.3868; 0.6470 0.6316 0.6368; 0.6040 0.6363 0.8868; 0.5940 0.8893 0.1572; 0.6620 0.8882 0.4050; 0.5878 0.8864 0.6562; 0.6587 0.8933 0.9103; 0.8822 0.1344 0.1503; 0.8529 0.1145 0.3956; 0.8995 0.1220 0.6393; 0.8475 0.1255 0.8822; 0.8376 0.3760 0.1488; 0.9144 0.3634 0.4075; 0.8402 0.3664 0.6553; 0.9147 0.3588 0.9063; 0.8999 0.6248 0.1391; 0.8509 0.6169 0.3910; 0.8972 0.6197 0.6409; 0.8507 0.6079 0.8945; 0.8426 0.8676 0.1562; 0.9147 0.8605 0.4081; 0.8379 0.8682 0.6485; 0.8935 0.8518 0.8909"}}, "notes_on_the_results": {"doubts": ["In PBEsol the band with the layers changing roles settled on another way than in r²SCAN+rVV10, so its top (35.0 meV per formula unit) isn't counted as this route's barrier.", "In LDA the band with the layers changing roles settled on another way than in r²SCAN+rVV10, so its top (32.9 meV per formula unit) isn't counted as this route's barrier.", "In r²SCAN+rVV10 the band with the layers changing roles turns sharply at its highest image, which thus wasn't climbing when the band ended. So that barrier is only that image's height, and may be no saddle's."]}, "run_times": ["tighter r²SCAN+rVV10 relaxations of the phases in our DFT code, 12 runs (96 atoms): 42 to 446 s each on 8 vCPUs (AMD EPYC, Intel Xeon).", "one route's r²SCAN+rVV10 relaxations and elastic bands in our DFT code, with starts and steps from PET-MAD, 4 runs (96 atoms): 489 to 718 s each on 8 vCPUs (AMD EPYC, Intel Xeon).", "a search for paths with PET-MAD, and its r²SCAN+rVV10 saddles in our DFT code, 2 runs (96 atoms): 907 to 2,448 s each on 16 vCPUs (Intel Xeon).", "r²SCAN+rVV10 single points in our DFT code, with a search for lower electronic states and Bader charges (96 atoms): 1,591 s on 8 vCPUs (Intel Xeon).", "the phases, bands and saddle relaxed again in r²SCAN, in our DFT code, with steps from PET-MAD (96 atoms): 1,891 s on 8 vCPUs (Intel Xeon).", "tighter r²SCAN relaxations of the phases in our DFT code (96 atoms): 214 s on 8 vCPUs (Intel Xeon).", "r²SCAN single points in our DFT code, with a search for lower electronic states (96 atoms): 865 s on 8 vCPUs (Intel Xeon).", "the phases, bands and saddle relaxed again in PBEsol, in our DFT code, with steps from PET-MAD (96 atoms): 1,619 s on 8 vCPUs (AMD EPYC).", "tighter PBEsol relaxations of the phases in our DFT code (96 atoms): 377 s on 8 vCPUs (Intel Xeon).", "PBEsol single points in our DFT code, with a search for lower electronic states (96 atoms): 129 s on 8 vCPUs (Intel Xeon).", "the phases, bands and saddle relaxed again in LDA, in our DFT code, with steps from PET-MAD (96 atoms): 3,454 s on 8 vCPUs (Intel Xeon).", "tighter LDA relaxations of the phases in our DFT code (96 atoms): 338 s on 8 vCPUs (Intel Xeon).", "LDA single points in our DFT code, with a search for lower electronic states (96 atoms): 135 s on 8 vCPUs (Intel Xeon).", "HSE06 single points in our DFT code, with a search for lower electronic states (96 atoms): 2,853 s on 16 vCPUs (Intel Xeon).", "r²SCAN+rVV10 single points in our DFT code, with a search for lower electronic states and Berry phases (96 atoms): 1,083 s on 16 vCPUs (AMD EPYC).", "r²SCAN single points in our DFT code, with a search for lower electronic states and Berry phases (96 atoms): 1,763 s on 8 vCPUs (Intel Xeon).", "PBEsol single points in our DFT code, with a search for lower electronic states and Berry phases (96 atoms): 414 s on 8 vCPUs (Intel Xeon).", "LDA single points in our DFT code, with a search for lower electronic states and Berry phases (96 atoms): 356 s on 8 vCPUs (Intel Xeon).", "r²SCAN+rVV10 single points in our DFT code, with a search for lower electronic states, 3 runs (96 atoms): 107 to 287 s each on 16 vCPUs (AMD EPYC, Intel Xeon, Intel Xeon 6975P-C).", "HSE06 single points in our DFT code, with a search for lower electronic states (96 atoms): 75 s on one H100."]}